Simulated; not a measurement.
{"formula": "SbN2Te2", "space_group": "C2/m", "property": "relaxed structure and formation energy", "method": {"name": "r²SCAN+rVV10", "program": "dft", "known_error": "On layered crystals in our tests, it missed measured formation enthalpies by 0.08 eV per atom and volumes by 1.9% on average. Its competing phases and elements may have used any of our builds. Put on one zero, their energies agreed within 0.13 meV per atom in nine of ten, but about one magnetic run in fifty ended in another state."}, "notes": ["A learned potential took the relaxation's first steps, and DFT finished it. No distortion of lower symmetry was looked for, except any that an order of spins or orbitals brings, so the crystal may be unstable against one.", "The values with spin–orbit coupling rest on a further run, with no atom moved. All the others leave it out.", "The hull is built from a list of measured and predicted phases of these elements, in the same method. Most of those were relaxed by a learned potential and then loosely by DFT, which in a few left the potential's cell as it was.", "The states at the Fermi level are averaged over about 0.1 eV.", "The formation energy is relative to rhombohedral Sb, N₂ molecules and trigonal Te.", "Our list of phases has no other structure of this formula, so none was compared."], "caution": "Some of these results are doubtful; see the notes after them.", "structure": {"cell": {"a": 7.053, "b": 4.077, "c": 11.292, "beta": 114.27}, "sites": [["Sb", "2a", 0, 0, 0], ["N", "4i", 0.4386, 0.5, 0.5178], ["Te", "4i", 0.4504, 0, 0.1777]], "relaxed_in": "r²SCAN+rVV10", "before_relaxation": {"source": "a calculated one from the Alexandria database", "space_group": "C2/m", "cell": {"a": 7.125, "b": 4.124, "c": 13.033, "beta": 103.53}, "sites": [["Sb", "2a", 0, 0, 0], ["N", "4i", 0.4509, 0, 0.5276], ["Te", "4i", 0.3957, 0, 0.1455]]}}, "values": {"formation_energy_eV_per_atom": -0.008, "energy_above_hull_meV_per_atom": 75, "cohesive_energy_eV_per_atom": 3.49, "band_gap_eV": 0.0, "states_at_fermi_level_per_eV_per_atom": 0.37, "unenhanced_sommerfeld_coefficient_mJ_per_K2_per_mol_of_atoms": 0.87, "density_g_per_cm3": 4.54, "volume_Å3_per_atom": 29.6, "magnetic_order": "none", "formation_energy_with_spin_orbit_eV_per_atom": -0.007, "band_gap_with_spin_orbit_eV": 0.0, "states_at_fermi_level_with_spin_orbit_per_eV_per_atom": 0.39, "dimensions_of_bonding": 2, "is_polar": false, "nearest_neighbours_Å": {"N–N": 1.09, "Sb–Te": 2.98}, "neighbours": {"Sb": "6 Te at 2.98 Å [SbTe₆ octahedron, angles 86 to 94°]", "N": "1 N at 1.09 Å", "Te": "3 Sb at 2.98 Å"}, "lowest_mixture_of_other_formulas": [{"formula": "Sb2Te3", "space_group": "R-3m", "share_of_atoms": 0.5, "formation_energy_eV_per_atom": -0.128, "structure_is_from": "the Materials Project"}, {"formula": "N2", "space_group": "P4_2/mnm", "share_of_atoms": 0.4, "formation_energy_eV_per_atom": -0.047, "structure_is_from": "the Materials Project"}, {"formula": "Te", "share_of_atoms": 0.1}], "energy_above_that_mixture_meV_per_atom": 75}, "notes_on_the_results": {"notes": ["The crystal's relaxation moved far from the starting structure.", "Through its 6 Te, Sb shares edges with 6 Sb. That count leaves out N.", "The strongest bonds, judged by their lengths, form layers and separate N₂ groups, and the shortest contact between those is N–N at 3.24 Å. That joins two of one kind of part, and not parts of different kinds.", "No moments survive from a start with parallel spins."]}, "run_times": {"relaxation_and_ground_state": ["The learned potential PET-MAD, first guess at the structure, which DFT may not use (5 atoms): 15 s on 4 vCPUs (AMD EPYC).", "r²SCAN+rVV10 single point, 3 runs (5 atoms): from 9 s (243 k-points, light settings) to 14 s (243 k-points, spin-polarised, light settings) on 4 vCPUs (AMD EPYC), summing to 36 s.", "r²SCAN+rVV10 relaxation, 3 runs (5 atoms): from 15 s (243 k-points, 8 steps) to 23 s (576 k-points, 9 steps) on 16 vCPUs, summing to 57 s.", "r²SCAN+rVV10 single point with band energies (5 atoms, 300 k-points, bands at 418 k-points): 7 s on 16 vCPUs (AMD EPYC).", "r²SCAN+rVV10 single point with density of states (5 atoms, 144 k-points, 1,152-point k-mesh for the density of states): 7 s on 16 vCPUs (AMD EPYC).", "r²SCAN+rVV10+SOC single point with density of states (5 atoms, 144 k-points, 1,152-point k-mesh for the density of states): 19 s on 16 vCPUs (AMD EPYC).", "Together these used 27 vCPU-minutes."]}}